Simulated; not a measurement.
{"formula": "ScZnIn2", "space_group": "Ama2", "property": "plasma frequency and Fermi velocity", "method": {"name": "r²SCAN", "program": "The DFT code and BoltzTraP2 26.3.1", "known_error": "In our tests on 28 metals, its plasma frequencies missed the measured ones by 13% in the median and were mostly too high, most of all in the magnets Fe and FeSn, at 1.7 and 2.6 times the measured."}, "notes": ["BoltzTraP2 interpolated the bands from 218 irreducible k-points. The sums over the Fermi surface are at 300 K, without spin–orbit coupling. The plasma frequency is Drude's, unscreened. All electrons are taken to have one mean free path λ, which isn't calculated. Correlations that make electrons heavier are left out."], "structure": {"cell": {"a": 5.043, "b": 10.725, "c": 6.083}, "sites": [["Sc", "4b", 0.25, 0.1673, 0], ["Zn", "4b", 0.25, 0.4231, 0.2536], ["In", "4b", 0.25, 0.1584, 0.5131], ["In", "4b", 0.25, 0.4151, 0.7466]], "relaxed_in": "r²SCAN", "starting_structure": "a calculated one from the Open Quantum Materials Database"}, "values": {"plasma_frequency_eV": 4.25, "rms_fermi_velocity_1e5_m_per_s": 6.85, "resistivity_times_mean_free_path_1e-16_ohm_m2": 19.6, "lowest_plasma_frequency_eV": 4.13, "highest_plasma_frequency_eV": 4.33, "resistivity_times_mean_free_path_along_best_axis_1e-16_ohm_m2": 18.2, "resistivity_times_mean_free_path_along_worst_axis_1e-16_ohm_m2": 20.9}, "ground_state": {"method": "r²SCAN", "program": "dft", "energy_above_hull_meV_per_atom": 86, "magnetic_order": "none"}, "notes_on_the_results": {"notes": ["The plasma frequency is 4.33 eV along b, 4.28 along c and 4.13 along a, with a root mean square of 4.25. On their own k-mesh, these sums have 0.30 states per eV and atom at the Fermi level.", "The resistivity times λ is 18.2 × 10⁻¹⁶ Ω m² along a, 20.0 along b and 20.9 along c, with a harmonic mean of 19.6.", "The remaining notes are on the crystal's structure and ground state.", "The crystal lies 86 meV per atom above another structure of this formula, one from Alexandria in space group P4/mmm."]}, "run_times": {"this_property": ["r²SCAN single point with band energies (8 atoms, 256 k-points, bands at 92 k-points): 34 s on 4 vCPUs (Intel Xeon).", "r²SCAN single point with band energies, 2 runs (8 atoms, 256 k-points): 7 s (bands at 218 k-points) and 24 s (bands at 320 k-points) on 16 vCPUs.", "BoltzTraP2, band interpolation and Boltzmann transport, 2 runs (8 atoms, 5 bands): 6 s (218 irreducible k-points) and 7 s (92 irreducible k-points) on 4 vCPUs (AMD EPYC).", "Together these used 11 vCPU-minutes."]}}